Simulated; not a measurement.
{"formula": "MgNiP2O7", "space_group": "P-1", "property": "band gap and magnetic moments under pressure", "method": {"name": "r²SCAN+U (U = 2.4 eV on Ni), from cells of slightly less and more volume with the shape and atoms relaxed, at 0 K", "program": "dft", "known_error": "In our tests of r²SCAN on nine mostly stiff crystals without moments, the gap's dE/d ln V was on average 1.0 eV from the measured one and its dE/dP 7 meV per GPa, though a soft crystal's error per GPa can be many times that, and those tests say nothing of a magnet's slopes."}, "notes": ["The remaining notes are on the crystal's structure and ground state.", "In our tests on oxides of divalent Mn or Ni, the gap in r²SCAN with a U was mostly too narrow, by up to 1.8 eV.", "r²SCAN+U can choose the wrong magnetic order, or give one to a crystal that really has none."], "caution": "Some of these results are doubtful; see the notes after them.", "structure": {"cell": {"a": 6.217, "b": 6.414, "c": 6.775, "alpha": 80.74, "beta": 65.23, "gamma": 80.4}, "sites": [["Mg", "2i", 0.206, 0.1472, 0.365], ["Ni", "2i", 0.407, 0.3204, 0.6954], ["P", "2i", 0.141, 0.6265, 0.1996], ["P", "2i", 0.2642, 0.8324, 0.7483], ["O", "2i", 0.096, 0.9293, 0.6409], ["O", "2i", 0.0992, 0.7618, 0.9915], ["O", "2i", 0.1145, 0.3468, 0.6238], ["O", "2i", 0.2277, 0.4005, 0.1428], ["O", "2i", 0.308, 0.7422, 0.24], ["O", "2i", 0.4199, 0.6371, 0.6424], ["O", "2i", 0.4326, 0.9871, 0.7384]], "relaxed_in": "r²SCAN+U (U = 2.4 eV on Ni)", "starting_structure": "a calculated one from the Materials Project"}, "values": {"gap_slope_with_pressure_meV_per_GPa": null, "gap_slope_with_log_volume_eV": null, "least_direct_gap_slope_with_log_volume_eV": null, "log_moment_slope_with_log_volume": -0.04, "hydrostatic_bulk_modulus_GPa": 38.5}, "ground_state": {"method": "r²SCAN+U", "program": "dft", "energy_above_hull_meV_per_atom": 34, "band_gap_eV": 3.85, "magnetic_order": "antiferromagnetic"}, "notes_on_the_results": {"notes": ["With 2% less and more volume (steps of 0.02 in ln V), and the shape and atoms relaxed, in the same magnetic order, the pressure changes by +0.62 and −0.92 GPa, which is a bulk modulus of 38.5 GPa. Each 1% of volume changes a by −0.17%, b by 0.46% and c by 0.81%, and the angles too.", "The r²SCAN+U gap changes by +142 meV when squeezed and by −92 meV when stretched. Those make no single slope. The squeezed side alone gives a dE/d ln V of −7.10 eV and the stretched side −4.58, and neither counts as a result.", "The least direct gap changes by +143 meV when squeezed and by −92 meV when stretched. Those make no single slope. The squeezed side alone gives a dE/d ln V of −7.16 eV and the stretched side −4.62, and neither counts as a result.", "The integral of the spin density's size, which is 0.18 μB per atom, changes by +0.09% when squeezed and by −0.06% when stretched, so d ln m/d ln V is −0.04.", "The remaining notes are on the crystal's structure and ground state.", "Another structure of this formula, one from the Materials Project in space group P-1 too but with its atoms arranged differently, lies 29 meV per atom below the crystal."]}, "run_times": {"this_property": ["r²SCAN+U relaxation in a fixed cell, 11 runs (44 atoms, 96 k-points, spin-polarised): from 2.4 min (4 steps) to 6.2 min (6 steps) on 16 vCPUs (Intel Xeon), summing to 48 min.", "r²SCAN+U single point with band energies, 3 runs (44 atoms, 96 k-points, bands at 81 k-points, spin-polarised): 82 s to 2.3 min each on 16 vCPUs (Intel Xeon), summing to 5.9 min.", "Together these used 14 vCPU-hours."]}}